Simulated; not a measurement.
{"formula": "Rb3SmBi2Te6", "space_group": "C2/m", "property": "relaxed structure and formation energy", "method": {"name": "r²SCAN+rVV10", "program": "our DFT code"}, "notes": ["A learned potential took the relaxation's first steps, and DFT finished it. No distortion of lower symmetry was looked for, except any that an order of spins or orbitals brings, so the crystal may be unstable against one.", "The hull is built from a list of measured and predicted phases of these elements, in the same method. Most of those were relaxed by a learned potential and then loosely by DFT, which in a few left the potential's cell as it was.", "A label such as Rb1 counts that element's sites, in the structure's order.", "Our list of phases has no other structure of this formula, so none was compared.", "Sm is calculated as trivalent, with its 4f electrons held in the core, so their moment and levels are left out. Its PAW file is pslibrary's, regenerated with an added f projector that was set by agreement with VASP.", "Holding 4f in the core leaves false steps in formation energy from one lanthanide to the next. The energy above the hull mostly cancels these steps. A frozen 4f shell overstates the lanthanides' contraction. In our r²SCAN tests against measured cells, insulators' volumes were typically 2% too large with Pr or Nd and 1 to 2% too small with Dy to Tm, against 0.5% too large with Y, La or Lu. Sm's empty 4f level may really lie below the conduction band, and narrow the gap.", "Without spin–orbit coupling, the gap in r²SCAN+rVV10 of a compound of Pb, Bi or Po can be far wider than the real one, as it is in PbTe and Bi₂Te₃."], "structure": {"cell": {"a": 7.919, "b": 13.715, "c": 8.851, "beta": 107.35}, "sites": [["Rb", "2a", 0, 0, 0], ["Rb", "4g", 0, 0.3329, 0], ["Sm", "2d", 0, 0.5, 0.5], ["Bi", "4h", 0, 0.1666, 0.5], ["Te", "4i", 0.2348, 0, 0.7051], ["Te", "8j", 0.2351, 0.3332, 0.7049]], "relaxed_in": "r²SCAN+rVV10", "before_relaxation": {"source": "a calculated one from the Alexandria database", "space_group": "C2/m", "cell": {"a": 8.015, "b": 13.882, "c": 8.979, "beta": 107.31}, "sites": [["Rb", "2a", 0, 0, 0], ["Rb", "4g", 0, 0.3321, 0], ["Sm", "2d", 0, 0.5, 0.5], ["Bi", "4h", 0, 0.1665, 0.5], ["Te", "4i", 0.2342, 0, 0.7024], ["Te", "8j", 0.2339, 0.3333, 0.7019]]}}, "values": {"formation_energy_eV_per_atom": -1.036, "energy_above_hull_meV_per_atom": 5, "band_gap_eV": 2.08, "gap_is_direct": false, "least_direct_gap_eV": 2.22, "density_g_per_cm3": 5.76, "volume_Å3_per_atom": 38.23, "magnetic_order_without_4f_moments": "none", "dimensions_of_bonding": 3, "is_polar": false, "nearest_neighbours_Å": {"Bi–Te": 3.16, "Sm–Te": 3.16, "Rb–Te": 3.63}, "neighbours": {"Rb1": "6 Te at 3.63 Å [RbTe₆ octahedron, angles 78 to 102°]", "Rb2": "6 Te at 3.63 Å [RbTe₆ octahedron, angles 78 to 102°]", "Sm": "6 Te at 3.16 Å [SmTe₆ octahedron]", "Bi": "6 Te at 3.16 Å [BiTe₆ octahedron]", "Te1": "2 Bi at 3.16 Å, 1 Sm at 3.16 Å and 3 Rb at 3.63 Å", "Te2": "2 Bi at 3.16 Å, 1 Sm at 3.16 Å and 3 Rb at 3.63 Å"}, "lowest_mixture_of_other_formulas": [{"formula": "RbBiTe2", "space_group": "R-3m", "share_of_atoms": 0.667, "formation_energy_eV_per_atom": -0.727, "structure_is_by_analogy": true}, {"formula": "RbSmTe2", "space_group": "R-3m", "share_of_atoms": 0.333, "formation_energy_eV_per_atom": -1.669, "structure_is_from": "the Materials Project"}], "energy_above_that_mixture_meV_per_atom": 5}, "notes_on_the_results": {"notes": ["Through its 6 Te, Sm shares edges with 6 Bi. Through its 6 Te, Bi shares edges with 3 Sm and 3 Bi. That count leaves out Rb.", "The formation energy is relative to bcc Rb, rhombohedral Sm, rhombohedral Bi and trigonal Te.", "No moments survive from a start with parallel spins.", "The band gap is indirect, from the zone-boundary point k = (0, 1, 0.5) to the zone-boundary point k = (0, 0, 0.5). The least direct gap lies at the zone-boundary point k = (0, 0, 0.5). Here k is in the reciprocal axes of the conventional cell.", "A further run with spin–orbit coupling gave no result, since in it the electrons did not reach self-consistency."], "on_the_method": {"known_error": "On compounds with a large volume per atom in our tests, it missed measured formation enthalpies by 0.06 eV per atom and volumes by 1.7% on average. Its competing phases and elements may have used any of our builds. Put on one zero, their energies agreed within 0.13 meV per atom in nine of ten, but about one magnetic run in fifty ended in another state."}}, "run_times": {"relaxation_and_ground_state": ["The learned potential PET-OMat, first guess at the structure, which DFT may not use (12 atoms): 9 s on 4 vCPUs (AMD EPYC).", "Our DFT code, r²SCAN+rVV10 single point (12 atoms, 3×3×3 k-mesh, spin-polarised): 35 s on 4 vCPUs (Intel Xeon).", "Our DFT code, r²SCAN+rVV10 relaxation, 2 runs (12 atoms): 12 s (3×3×3 k-mesh, 6 steps) and 12 s (100 k-points, 2 steps) on 16 vCPUs (Intel Xeon).", "Our DFT code, r²SCAN+rVV10 single point with band energies, 2 runs (12 atoms, 3×3×3 k-mesh): 17 s (bands at 65 k-points) and 26 s (bands at 42 k-points) on 16 vCPUs (Intel Xeon).", "Our DFT code, r²SCAN+rVV10 single point with band energies (12 atoms, 3×3×3 k-mesh, bands at 15 k-points): 26 s on 4 vCPUs (Intel Xeon)."]}}